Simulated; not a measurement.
{"formula": "Sc4Ni3Ir", "space_group": "Pmmm", "property": "Mössbauer parameters", "of": {"nucleus": "193Ir"}, "method": {"name": "r²SCAN", "program": "dft", "known_error": "These runs use's own PAW data, which differ from the ground state's."}, "notes": ["Spin–orbit coupling is left out, which can move the gradients at and beside Ir. In our tests it moved some heavy elements' by next to nothing, and Bi's in Bi₂Se₃ by over half."], "structure": {"cell": {"a": 3.137, "b": 4.505, "c": 8.996}, "sites": [["Sc", "1a", 0, 0, 0], ["Sc", "1c", 0, 0, 0.5], ["Sc", "2r", 0, 0.5, 0.2464], ["Ni", "1f", 0.5, 0.5, 0], ["Ni", "2s", 0.5, 0, 0.2507], ["Ir", "1h", 0.5, 0.5, 0.5]], "relaxed_in": "r²SCAN", "starting_structure": "a calculated one from the Alexandria database"}, "values": {"sites": {"Ir": {"isomer_shift_mm_per_s": 1.85, "quadrupole_splitting_mm_per_s": -0.95, "Vzz_1e21_V_per_m2": -5.9, "asymmetry": 0.54, "Vzz_axis": "along a"}}}, "ground_state": {"method": "r²SCAN", "program": "dft", "energy_above_hull_meV_per_atom": 9, "magnetic_order": "none"}, "notes_on_the_results": {"notes": ["The parameters are for atoms at rest. Velocities are for the γ ray of 73 keV. The splitting has the sign of eQVzz, for the ground level's tabulated quadrupole moment Q of +751 mb (Stone, IAEA, INDC(NDS)-0833, 2021).", "By Löwdin's projections in the DFT code, Ir's d orbitals hold 8.15 electrons, and dxy + dx²−y² − (dxz + dyz)/2 − dz² is +0.06, with z along the axis of Vzz. These counts move charge from anions to cations, so they compare only between sites with like neighbours, and to about 0.03 electron. A positive imbalance makes Vzz more positive, but uneven p orbitals, which aren't counted, often outweigh it.", "The isomer shift is against Ir metal, from the density at the nucleus by a straight line that is fitted to the measured shifts of 7 sites. So few sites make the known error itself unsure, and five of them are complex ions, which we calculated in salts of our own choice."]}, "run_times": {"this_property": ["r²SCAN single point with electric field gradients (8 atoms, 3,136 k-points): 4.2 min on 4 vCPUs (Intel Xeon).", "r²SCAN single point with electric field gradients on a coarser k-mesh as a check (8 atoms, 1,400 k-points): 74 s on 4 vCPUs (Intel Xeon).", "r²SCAN single point (8 atoms, 704 k-points): 38 s on 4 vCPUs (AMD EPYC).", "Together these used 24 vCPU-minutes."]}}